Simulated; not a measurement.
{"title": "Co-reactant's ligand exchange, on α-cristobalite SiO₂(101) with 4.9 single silanols per nm²: first InMe₃ binds at O–H and loses Me as CH₄; then H₂O replaces the grafted group's Me with OH, releasing CH₄; and in this step H₂O replaces the grafted group's Me with OH, releasing CH₄", "sort": "co-reactant's ligand exchange", "process": "Steps of this sort occur in a co-reactant's half-cycle of atomic layer deposition. These molecules and this surface are one of many combinations that were calculated for comparison, and need not be a working process.", "equation": "O–InMe(OH)* + H₂O → O–In(OH)₂* + CH₄", "notation": "A star marks what is bound to the surface. The atoms before a grafted atom count the surface's hydrogens that its ligands have taken, and it may be bonded to more. Me is methyl.", "surface": "α-cristobalite SiO₂(101) with 4.9 single silanols per nm², carrying the product of O–H* + InMe₃ → O–InMe₂* + CH₄, and then of O–InMe₂* + H₂O → O–InMe(OH)* + CH₄. Its In atom is bonded to one O and one OH of the face's own", "molecules": ["InMe₃, trimethylindium (TMIn)", "H₂O, water", "CH₄, methane"], "series": [{"series": "on α-cristobalite SiO₂(101) with 4.9 single silanols per nm²: first MMe₃ binds at O–H and loses Me as CH₄; then H₂O replaces the grafted group's Me with OH, releasing CH₄; and in this step H₂O replaces the grafted group's Me with OH, releasing CH₄", "what_changes": "the central atom M", "here": "In"}, {"series": "on α-cristobalite SiO₂(101) with 4.9 single silanols per nm²: H₂O replaces one Me of grafted InMe₃ after another", "what_changes": "the number of ligands already replaced", "here": 1}], "method": {"slab": "The slab was cut from the bulk crystal, with two sheets of tetrahedra. Its lowest layers are held at the bulk's places, and their cut bonds are capped with H. Its top was annealed with the learned potential PET-MAD-S 1.6, and r²SCAN+rVV10 then chose among several forms. The cell has r²SCAN+rVV10's own lattice constants. For this record DFT relaxed all but the 40 held atoms of the slab's 118 (InSi₃₂CH₁₉O₆₅), in a periodic cell of 12.86 by 12.86 Å at 99° (1.63 nm²) that is 25 Å high. Any DFT that went into making the slab beforehand, as for its lattice constants, was done in our DFT code, another plane-wave PAW code.", "dft": "Plane-wave PAW DFT in VASP 6.6.1, with a cutoff of 500 eV, the Γ point alone, Gaussian smearing of 0.01 eV and a dipole correction. Each gas is one molecule in a box, at the same cutoff. The PAW datasets are VASP's C_GW_new, H_GW, In_d, O_GW_new and Si, whose projectors are applied in real space on slabs. Structures were converged on r²SCAN+rVV10's own forces, to 0.03 eV/Å unless a doubt says otherwise, by our optimiser, in which a learned potential only chooses the next point. Each energy is then a single point from a fresh start, with its total moment held at a whole number. Where a closed shell on a slab had orbitals that polarise easily, or a narrow gap, a start with opposed moments was tried too, and a triplet if that won, if the gap was narrow or, in r²SCAN+rVV10, if one atom had filled and empty levels close together. A molecule with a small gap was tried at other total moments. Other methods began from r²SCAN+rVV10's moments, and on a slab kept an open shell's total. The lowest state is given, and that search can miss a lower one. The values in HSE06-D3(BJ), rev-vdW-DF2 and RPBE are such single points on r²SCAN+rVV10's structures, and not those methods' own minima or saddles. RPBE has no dispersion term, so can put a state that dispersion binds, as it does a large adsorbed molecule, far too high. Short launches in RPBE start each run, seed its spins, and print the charges of r²SCAN+rVV10's orbitals, which they then hold still. Their energies and forces, of which VASP can warn, aren't used.", "search": "Paths were searched with the potential PET-MAD (PET-MAD-S 1.6, learned from r²SCAN without spin), with D3(BJ) added. From 3 choices of reacting atoms it relaxed 195 poses with the bonds half made, tried to climb from 30 of them to saddles, and drove the bonds from 20 other starts, and found 47 paths, repeats included. The choices were of these sorts: at the grafted In, with the molecule's hydrogen going straight to the Me; at the grafted In, with the molecule's proton passed on by an OH bonded to one Si; at the grafted In, with the molecule's proton passed on by an OH bonded to one In and one Si. A second learned potential made 147 further searches for saddles and relaxed 200 poses of the adsorbed gas. 10 of the lowest paths were then tried in DFT. The record gives one that runs downhill from the gas if there is one, and otherwise the lowest, preferring those without side reactions. Each saddle has a negative curvature in DFT, and was followed down on both sides. A lower path, or another reaction altogether, may exist. Any barrier between the gas and the path's start wasn't searched for in DFT.", "zero_point_terms": "They are harmonic, from the vibrations of 13 atoms at and around the reacting bonds, with all the others held. Each is for r²SCAN+rVV10's own states, and needn't suit a method whose value is between others. DFT's are from central differences of 0.03 Å, which soften the turning of an X–H, so that a free H₂'s or HF's reads up to about 200i cm⁻¹. "}, "known_errors": ["This sort of step missed our check against measurements. Against 4 measured apparent activation energies, of silanes with silica's OH and of water with Al–CH₃, with zero-point terms added, r²SCAN+rVV10 was off by 0.27 eV on average (31% of their mean size), and too low in 2. On the same structures the error was 0.26 eV (30%) in HSE06-D3(BJ), 0.28 eV (33%) in rev-vdW-DF2, 0.48 eV (56%) in RPBE. Of 5 differences over 0.3 eV between those cases, r²SCAN+rVV10 had the right sign in 3, and was off by 0.45 eV (55%) on average. One reference was measured in supercritical CO₂, and one is our slope through two measured rates. No barrier of a metal precursor, or on a nitride, was checked. As a rough test of energies, one molecule's ligand exchanges in r²SCAN+rVV10 released this share of a whole cycle's measured heat, which includes the film's condensation: 72% for Al₂O₃. These checks, and any counts of repeated searches, are from calculations in our DFT code, another code. On our DFT code's structures for 81 cases, VASP's barriers and energies differed from that code's by a mean 0.016 eV in r²SCAN+rVV10 (1.4% of their mean size), by 0.009 eV or less in HSE06-D3(BJ) and RPBE (under 1%), and by 0.031 eV in rev-vdW-DF2 (3%). In the 38 quickest of 64 cases that were repeated whole, r²SCAN+rVV10's values differed by a median 0.013 eV (1%). But three of those searches ended with another path or site, and had values up to fourfold, or 1.5 eV, apart.", "In 97 random steps of this kind, searched with one potential, a second search with twice the tries found a path more than 0.1 eV lower, or one with no barrier, in 16, where barriers averaged 0.9 eV. Three slower ones hadn't ended, and neither search can find a mechanism that wasn't among its routes.", "In our DFT code, a finer k-mesh moved barriers and reaction energies by under 0.01 eV on average (under 1%), and by 0.17 eV at most.", "Energies are electronic ones, extrapolated to no smearing, with no zero-point, thermal or entropy terms and no spin–orbit coupling. They hold for this slab and coverage, and the slab's size wasn't varied for this case."], "doubts": ["Some of these results are doubtful; see the notes after them."], "reacting_bonds": {"site_and_mechanism": "at the grafted In, with the molecule's hydrogen going straight to the Me", "bonds_to_form": ["H120–C112", "In111–O119"], "bonds_to_break": ["O119–H120", "In111–C112"]}, "outcome": "One saddle was found on the path.", "values": [{"quantity": "barrier", "definition": "The energy of the saddle less that of the adsorbed complex. The path itself starts 0.41 eV above the latter, and no barrier between those two was calculated.", "eV": {"r²SCAN+rVV10": 1.75, "HSE06-D3(BJ)": 1.95, "rev-vdW-DF2": 1.79, "RPBE": 1.83}, "agreement": "The slab's 3 methods with dispersion span 0.20 eV, or 11% of r²SCAN+rVV10's value.", "zero_point_term_to_add_eV": {"r²SCAN+rVV10": -0.15}}, {"quantity": "saddle's energy from the gas", "definition": "The energy of the saddle less that of the reactants apart. It's negative where the saddle lies below the gas's level.", "eV": {"r²SCAN+rVV10": 0.87, "HSE06-D3(BJ)": 1.1, "rev-vdW-DF2": 1.01, "RPBE": 1.38}, "agreement": "The slab's 3 methods with dispersion agree on the sign, and span 0.23 eV, or 26% of r²SCAN+rVV10's value. RPBE, without dispersion, has the same sign as r²SCAN+rVV10.", "zero_point_term_to_add_eV": {"r²SCAN+rVV10": -0.04}}, {"quantity": "reverse barrier", "definition": "The energy of the saddle less that of the path's end.", "eV": {"r²SCAN+rVV10": 1.4, "HSE06-D3(BJ)": 1.49, "rev-vdW-DF2": 1.39, "RPBE": 1.62}, "agreement": "The slab's 3 methods with dispersion span 0.10 eV, or 7% of r²SCAN+rVV10's value.", "zero_point_term_to_add_eV": {"r²SCAN+rVV10": -0.09}}, {"quantity": "adsorption energy", "definition": "The energy of the adsorbed complex less that of the reactants apart. It's negative where the gas binds, before it reacts. Only places near the reacting sites were searched.", "eV": {"r²SCAN+rVV10": -0.87, "HSE06-D3(BJ)": -0.85, "rev-vdW-DF2": -0.78, "RPBE": -0.44}, "agreement": "The slab's 3 methods with dispersion agree on the sign, and span 0.09 eV, or 10% of r²SCAN+rVV10's value. RPBE, without dispersion, has the same sign as r²SCAN+rVV10.", "zero_point_term_to_add_eV": {"r²SCAN+rVV10": 0.11}}, {"quantity": "reaction energy", "definition": "The energy of the products apart less that of the reactants apart. It's negative where the step releases energy. The surface after was relaxed from this path's end, and may not be in its lowest form.", "eV": {"r²SCAN+rVV10": -0.34, "HSE06-D3(BJ)": -0.23, "rev-vdW-DF2": -0.26, "RPBE": -0.33}, "agreement": "The slab's 3 methods with dispersion agree on the sign, and span 0.11 eV, or 32% of r²SCAN+rVV10's value. RPBE, without dispersion, has the same sign as r²SCAN+rVV10.", "zero_point_term_to_add_eV": {"r²SCAN+rVV10": 0.02}}, {"quantity": "reaction energy to the lowest product found", "definition": "The same equation's energy, to the lowest product of a separate search over sites and conformers, which a learned potential proposed and DFT relaxed. No path to that product was calculated. This case's series take this value. Its route or site, before it relaxed: at the grafted In, with the molecule's proton passed on by an OH bonded to one In and one Si. In it O104 is bonded to H120, Si81 and In111; In111 is bonded to O98, O116, O119 and O104; O119 is bonded to H121 and In111; H120 is bonded to O104. It's the lower of the two in r²SCAN+rVV10, but in RPBE the product of the plain reaction energy lies lower.", "eV": {"r²SCAN+rVV10": -0.44, "HSE06-D3(BJ)": -0.31, "rev-vdW-DF2": -0.33, "RPBE": -0.27}, "agreement": "The slab's 3 methods with dispersion agree on the sign, and span 0.13 eV, or 30% of r²SCAN+rVV10's value. RPBE, without dispersion, has the same sign as r²SCAN+rVV10."}, {"quantity": "reaction energy before anything leaves", "definition": "The energy of the path's end less that of the reactants apart.", "eV": {"r²SCAN+rVV10": -0.53, "HSE06-D3(BJ)": -0.39, "rev-vdW-DF2": -0.39, "RPBE": -0.23}, "agreement": "The slab's 3 methods with dispersion agree on the sign, and span 0.14 eV, or 26% of r²SCAN+rVV10's value. RPBE, without dispersion, has the same sign as r²SCAN+rVV10.", "zero_point_term_to_add_eV": {"r²SCAN+rVV10": 0.05}}, {"quantity": "desorption energy of what leaves", "definition": "The energy of the products apart less that of the path's end. It includes the surface's relaxation afterwards, and no barrier to it was searched for.", "eV": {"r²SCAN+rVV10": 0.19, "HSE06-D3(BJ)": 0.15, "rev-vdW-DF2": 0.13, "RPBE": -0.09}, "agreement": "The slab's 3 methods with dispersion agree on the sign, and span 0.06 eV, or 32% of r²SCAN+rVV10's value. RPBE, without dispersion, has the opposite sign to r²SCAN+rVV10.", "zero_point_term_to_add_eV": {"r²SCAN+rVV10": -0.03}}], "rate_constants": {"about": "log₁₀ of rates in s⁻¹ over one saddle at one site, by harmonic transition-state theory. Each takes its method's energies, and r²SCAN+rVV10's quantum vibrations of the atoms that the zero-point terms cover, with those under 50 cm⁻¹ raised to that. The spread is that of the methods with dispersion. It isn't the whole error, since tunnelling, other paths, anharmonic motion and the other atoms' entropy are left out. None is given where a barrier is too low for the theory, or from a molecule that the method binds by under 3kT. They haven't been checked against measurements, and aren't rates of growth or etching.", "tables": [{"of": "From the gas over the saddle. It's for a free site and an ideal gas at 1 Torr, and holds while adsorbed molecules mostly desorb again. None is given where they would mostly fill the site.", "rates": [{"celsius": 100, "log10_per_second": {"r²SCAN+rVV10": -9.6, "HSE06-D3(BJ)": -12.6, "rev-vdW-DF2": -11.4, "RPBE": -16.4}, "spread_in_decades": 3.0}, {"celsius": 200, "log10_per_second": {"r²SCAN+rVV10": -7.3, "HSE06-D3(BJ)": -9.6, "rev-vdW-DF2": -8.7, "RPBE": -12.7}, "spread_in_decades": 2.3}, {"celsius": 300, "log10_per_second": {"r²SCAN+rVV10": -5.7, "HSE06-D3(BJ)": -7.7, "rev-vdW-DF2": -6.9, "RPBE": -10.2}, "spread_in_decades": 2.0}, {"celsius": 400, "log10_per_second": {"r²SCAN+rVV10": -4.6, "HSE06-D3(BJ)": -6.3, "rev-vdW-DF2": -5.6, "RPBE": -8.4}, "spread_in_decades": 1.7}]}, {"of": "From the adsorbed complex over the saddle. The molecule can desorb instead, so this doesn't rank gases by how readily they react.", "rates": [{"celsius": 100, "log10_per_second": {"r²SCAN+rVV10": -9.3, "HSE06-D3(BJ)": -12.1, "rev-vdW-DF2": -9.9, "RPBE": -10.4}, "spread_in_decades": 2.8}, {"celsius": 200, "log10_per_second": {"r²SCAN+rVV10": -4.7, "HSE06-D3(BJ)": -6.9, "rev-vdW-DF2": -5.2, "RPBE": -5.6}, "spread_in_decades": 2.2}, {"celsius": 300, "log10_per_second": {"r²SCAN+rVV10": -1.7, "HSE06-D3(BJ)": -3.5, "rev-vdW-DF2": -2.1, "RPBE": -2.4}, "spread_in_decades": 1.8}, {"celsius": 400, "log10_per_second": {"r²SCAN+rVV10": 0.4, "HSE06-D3(BJ)": -1.1, "rev-vdW-DF2": 0.1, "RPBE": -0.2}, "spread_in_decades": 1.5}]}, {"of": "Backwards from the path's end over the saddle. The molecule can desorb instead, so this doesn't rank gases by how readily they react.", "rates": [{"celsius": 100, "log10_per_second": {"r²SCAN+rVV10": -7.1, "HSE06-D3(BJ)": -8.2, "rev-vdW-DF2": -7.0, "RPBE": null}, "spread_in_decades": 1.2}, {"celsius": 200, "log10_per_second": {"r²SCAN+rVV10": -3.4, "HSE06-D3(BJ)": -4.4, "rev-vdW-DF2": null, "RPBE": null}}, {"celsius": 300, "log10_per_second": {"r²SCAN+rVV10": -1.1, "HSE06-D3(BJ)": null, "rev-vdW-DF2": null, "RPBE": null}}]}]}, "notes": ["This hydroxide can react further. The reaction energy leaves that out.", "HSE06-D3(BJ)'s exact exchange is on VASP's coarser grid (PRECFOCK = Fast). "], "states": {"about": "All of these are r²SCAN+rVV10's, unless a key names another method. An atom's number is its place in the cell, and a bonded neighbour is any atom within about 1.3 times the sum of the covalent radii, which at a saddle can be a mere contact. Energies count from the surface before the step, with any arriving gas far away. An imaginary wavenumber is from DFT's curvature along a direction that the optimiser's model gave, so its size is roughly a lower limit. Stiff vibrations are the harmonic ones above 1300 cm⁻¹, of the atoms around the reacting bonds alone. A slab's gap and edges are those of the whole thin slab at its k-points, surface states and underside included, so they aren't the material's own. Where a molecule has no bound empty level, its LUMO is a state of its box. The dipole is the whole cell's, and is positive where its positive end is on top. Bader's charges are from VASP's smooth valence density, in basins that critic2 found, and in tests lay up to 0.23 e from those of our DFT code (about 6% of Si's, and 10% of H's). ", "in_order": [{"state": "the surface before the step", "is": "a minimum", "lengths_Å": {"In111–C112": 2.13}, "stiff_vibrations_per_cm": [1445, 1450, 3043, 3143, 3148, 3631, 3833], "bonded_neighbours_Å": {"In111": "O98 2.02, O116 2.03, O104 2.35, C112 2.13", "C112": "H113 1.09, H115 1.09, H114 1.09, In111 2.13"}, "bader_charges_e": {"In111": 1.65, "C112": -0.33}, "gap_eV": {"r²SCAN+rVV10": 5.51, "HSE06-D3(BJ)": 6.37}, "band_edges_from_the_vacuum_eV": {"r²SCAN+rVV10": {"highest_filled": -7.02, "lowest_empty": -1.51}, "HSE06-D3(BJ)": {"highest_filled": -7.75, "lowest_empty": -1.38}}, "dipole_e_Å": 0.39}, {"state": "the arriving gas", "is": "a molecule of H₂O", "lengths_Å": {"O119–H120": 0.96}, "stiff_vibrations_per_cm": [1629, 3778, 3882], "bonded_neighbours_Å": {"O119": "H120 0.96, H121 0.96", "H120": "O119 0.96"}, "bader_charges_e": {"O119": -1.25, "H120": 0.62}, "homo_lumo_gap_eV": {"r²SCAN+rVV10": 7.19, "HSE06-D3(BJ)": 7.95}}, {"state": "the adsorbed complex", "is": "a minimum off the path, the lowest that was found with the gas whole, which may lie at another site", "energy_eV": -0.87, "lengths_Å": {"O119–H120": 0.98, "O119–H108": 1.53, "H120–O97": 1.75}, "bonded_neighbours_Å": {"O97": "H101 0.96, Si73 1.65", "H108": "O104 1.02", "O119": "H121 0.97, H120 0.98", "H120": "O119 0.98"}, "bader_charges_e": {"O97": -1.45, "H108": 0.69, "O119": -1.34, "H120": 0.69, "sum over the atoms from the gas": 0.03}, "gap_eV": {"r²SCAN+rVV10": 5.44, "HSE06-D3(BJ)": 6.26}, "dipole_e_Å": 0.33}, {"state": "the path's start", "is": "a minimum", "energy_eV": -0.46, "lengths_Å": {"H120–C112": 2.81, "In111–O119": 2.44, "O119–H120": 0.96, "In111–C112": 2.15}}, {"state": "the saddle", "is": "a saddle", "energy_eV": 0.87, "lengths_Å": {"H120–C112": 1.41, "In111–O119": 2.13, "O119–H120": 1.24, "In111–C112": 2.42}, "angles_deg": {"O119–H120–C112": 157, "In111–C112–H120": 60, "H120–O119–In111": 72, "C112–In111–O119": 69}, "imaginary_wavenumber_per_cm": 1368, "bonded_neighbours_Å": {"In111": "O98 2.01, O116 2.04, O119 2.13, O104 2.32, H120 2.10, C112 2.42", "C112": "H113 1.09, H114 1.10, H115 1.10, In111 2.42", "O119": "H121 0.97, H120 1.24, In111 2.13", "H120": "O119 1.24, In111 2.10"}, "bader_charges_e": {"In111": 1.9, "C112": -0.43, "O119": -1.28, "H120": 0.46}, "gap_eV": {"r²SCAN+rVV10": 4.74, "HSE06-D3(BJ)": 5.64}, "dipole_e_Å": 0.32}, {"state": "the path's end", "is": "a minimum", "energy_eV": -0.53, "lengths_Å": {"H120–C112": 1.09, "In111–O119": 1.99, "O119–H120": 2.75, "In111–C112": 3.04}, "bonded_neighbours_Å": {"In111": "O119 1.99, O98 2.01, O116 2.02, O104 2.31", "C112": "H115 1.09, H114 1.09, H113 1.09, H120 1.09", "O119": "H121 0.97, In111 1.99", "H120": "C112 1.09"}, "bader_charges_e": {"In111": 1.91, "C112": 0.05, "O119": -1.21, "H120": -0.04}, "gap_eV": {"r²SCAN+rVV10": 5.01, "HSE06-D3(BJ)": 6.24}, "dipole_e_Å": 0.03}, {"state": "the surface after the step", "is": "a minimum", "lengths_Å": {"In111–O119": 1.99}, "stiff_vibrations_per_cm": [3733, 3767, 3825], "bonded_neighbours_Å": {"In111": "O119 1.99, O98 2.00, O116 2.01, O104 2.28", "O119": "H121 0.97, In111 1.99"}, "bader_charges_e": {"In111": 1.9, "O119": -1.22}, "gap_eV": {"r²SCAN+rVV10": 4.97, "HSE06-D3(BJ)": 6.18}, "band_edges_from_the_vacuum_eV": {"r²SCAN+rVV10": {"highest_filled": -7.47, "lowest_empty": -2.5}, "HSE06-D3(BJ)": {"highest_filled": -8.42, "lowest_empty": -2.24}}, "dipole_e_Å": -0.01}, {"state": "the leaving gas", "is": "a molecule of CH₄", "lengths_Å": {"H120–C112": 1.09}, "bonded_neighbours_Å": {"C112": "H114 1.09, H115 1.09, H113 1.09, H120 1.09", "H120": "C112 1.09"}, "bader_charges_e": {"C112": 0.09, "H120": 0.0}, "homo_lumo_gap_eV": {"r²SCAN+rVV10": 9.69, "HSE06-D3(BJ)": 10.15}}]}, "structures": {"about": "Positions in Å of the reacting groups and the atoms that hold them, with the vacuum along +z. The slab is periodic in its plane, so two bonded atoms may be printed a cell apart. The minima and saddles are r²SCAN+rVV10's.", "the path's start": "O98 1.39 11.24 13.91; O104 4.71 11.69 14.22; In111 2.64 11.62 15.45; C112 2.30 11.09 17.51; H113 3.25 10.91 18.02; H114 1.78 11.90 18.01; H115 1.69 10.19 17.57; O116 2.82 13.68 15.28; O119 3.78 9.46 15.48; H120 3.44 8.89 16.18; H121 4.24 8.87 14.83", "the saddle": "O98 1.25 11.29 13.84; O104 4.78 11.53 14.14; In111 2.72 11.41 15.21; C112 2.68 10.84 17.56; H113 3.32 11.66 17.90; H114 1.63 11.14 17.67; H115 2.82 10.02 18.28; O116 2.73 13.43 15.46; O119 3.23 9.37 15.49; H120 3.11 9.90 16.61; H121 3.94 8.82 15.13", "the path's end": "O98 1.30 11.23 13.84; O104 4.77 11.68 14.19; In111 2.73 11.43 15.24; C112 0.31 10.95 17.03; H113 0.72 11.96 17.16; H114 -0.14 10.86 16.04; H115 -0.46 10.80 17.78; O116 2.47 13.36 15.76; O119 3.63 9.92 16.18; H120 1.08 10.20 17.17; H121 3.69 9.15 15.60"}, "notes_on_the_results": {"doubts": ["The path's start lies 0.41 eV above the adsorbed complex. No path up to it was converged, so a higher saddle may lie there. Or a much easier way may start from that complex."]}, "run_times": ["search for the lowest product with the learned potential PET-MAD and D3(BJ), 3 runs (121 to 125 atoms): 471 to 578 s each on 16 vCPUs (AMD EPYC, Intel Xeon).", "first guesses at the step's saddles with the learned potential PET-MAD and D3(BJ), 3 runs (121 to 125 atoms): 348 to 639 s each on 16 vCPUs (AMD EPYC, Intel Xeon).", "relaxations with a learned potential, and not DFT, 4 runs (116 to 121 atoms): 27 to 63 s each on one shared H100.", "checks of the proposed structures with the learned potential PET-MAD and D3(BJ), 4 runs (121 to 125 atoms): 50 to 313 s each on 8 vCPUs (AMD EPYC, Intel Xeon).", "r²SCAN+rVV10 relaxation in VASP, with the learned potential PET-MAD choosing the steps (112 atoms): 765 s on 16 vCPUs (AMD EPYC).", "r²SCAN+rVV10 single point in VASP, after a rough start in RPBE, 24 runs (112 to 121 atoms): 219 to 964 s each on 32 vCPUs (AMD EPYC, Intel Xeon).", "r²SCAN+rVV10 relaxation of a molecule in VASP, with the learned potential PET-MAD choosing the steps, 4 runs (3 to 13 atoms): 92 to 1,842 s each on 8 vCPUs (AMD EPYC, Intel Xeon).", "r²SCAN+rVV10 single point of a molecule in VASP, after a rough start in RPBE, 4 runs (3 to 13 atoms): 86 to 201 s each on 8 vCPUs (AMD EPYC, Intel Xeon).", "r²SCAN+rVV10 relaxation in VASP, with the learned potential PET-MAD choosing the steps, 20 runs (116 to 121 atoms): 259 to 725 s each on 32 vCPUs (AMD EPYC, Intel Xeon).", "search for the step's paths with the learned potential PET-MAD and D3(BJ) (121 atoms): 4,078 s on 16 vCPUs (Intel Xeon).", "searches for saddles and their ends with a learned potential, and not DFT, 3 runs (121 atoms): 19 to 504 s each on one shared H100.", "turning groups about their bonds, with no energies: 3 s on 4 vCPUs (AMD EPYC).", "r²SCAN+rVV10 search for saddles and their ends in VASP, with the learned potential PET-MAD choosing the steps (121 atoms): 9,642 s on 32 vCPUs (AMD EPYC).", "rev-vdW-DF2 single point in VASP, after a rough start in RPBE, 6 runs (116 to 121 atoms): 161 to 763 s each on 16 vCPUs (AMD EPYC, Intel Xeon).", "RPBE single point in VASP, after a rough start in RPBE, 6 runs (116 to 121 atoms): 164 to 418 s each on 16 vCPUs (AMD EPYC, Intel Xeon).", "HSE06-D3(BJ) single point in VASP, after a rough start in RPBE, 6 runs (116 to 121 atoms): 378 to 755 s each on 32 vCPUs (AMD EPYC, Intel Xeon).", "rev-vdW-DF2 single point of a molecule in VASP, after a rough start in RPBE, 2 runs (3 to 5 atoms): 31 to 44 s each on 8 vCPUs (AMD EPYC, Intel Xeon).", "RPBE single point of a molecule in VASP, after a rough start in RPBE, 2 runs (3 to 5 atoms): 17 to 22 s each on 8 vCPUs (AMD EPYC, Intel Xeon).", "HSE06-D3(BJ) single point of a molecule in VASP, after a rough start in RPBE, 2 runs (3 to 5 atoms): 19 to 25 s each on 8 vCPUs (AMD EPYC, Intel Xeon).", "r²SCAN+rVV10 force constants by finite differences in VASP, 5 runs (116 to 121 atoms): 3,252 to 6,817 s each on 32 vCPUs (Intel Xeon).", "r²SCAN+rVV10 force constants by finite differences in VASP, 2 runs (3 to 5 atoms): 363 to 749 s each on 8 vCPUs (AMD EPYC, Intel Xeon)."]}